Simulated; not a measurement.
{"formula": "Ga2GeO5", "space_group": "Pnnm", "property": "point defect", "of": {"defect": "Ge vacancy"}, "method": {"name": "r²SCAN supercell at one k-point, searched from several starting structures in PBEsol, corrected for its size, and set against HSE06's band edges", "program": "VASP 6.6.1, with our DFT code for the band edges and the permittivity, and pydefect 0.10.1 for the correction", "known_error": "This sort of defect wasn't checked systematically, but donors' levels deeper than 0.1 eV were 0.4 eV from measured ones on average, and anion vacancies' 0.6 eV; formation energies were 0.5 eV off for Schottky and Frenkel pairs, nearly all in halides, and a like calculation of neutral oxygen vacancies was 0.8 eV off."}, "notes": ["Charges from +4 to −4 were calculated, in a supercell of 64 atoms whose images lie 10.0 Å apart. There, at one mean-value k-point, away from Γ, VASP relaxed 69 defect structures with PBEsol, and then, with r²SCAN, the best at each charge that the defect held. A relaxation stops, often at its first step in the second functional, once it is predicted to gain under 4 meV more in the first or 8 meV in the second, and that gain is counted. One that runs out of steps may have up to 50 meV left. The size correction (after Kumagai and Oba) uses a static permittivity of 6.8 to 10.4 by axis.", "Only the nearest neighbours are listed, so longer bonds may be left out.", "The remaining notes are on the crystal's structure and ground state.", "The gap in r²SCAN is typically 20 to 30% too narrow, by our tests."], "caution": "Some of these results are doubtful; see the notes after them.", "structure": {"cell": {"a": 8.12, "b": 8.286, "c": 5.842}, "sites": [["Ga", "4e", 0, 0, 0.2437], ["Ga", "4g", 0.1304, 0.3601, 0], ["Ge", "4g", 0.2464, 0.7511, 0], ["O", "4g", 0.0741, 0.1367, 0], ["O", "4g", 0.1003, 0.5983, 0], ["O", "4g", 0.4309, 0.638, 0], ["O", "8h", 0.229, 0.8732, 0.2439]], "relaxed_in": "r²SCAN", "starting_structure": "a calculated one from the Materials Cloud three-dimensional crystals database, as copied in the data set Massive Atomic Diversity"}, "values": {"stable_charges": null, "transition_levels": null, "formation_energy_with_fermi_level_at_valence_band_top_eV": null, "formation_energy_with_fermi_level_in_mid_gap_eV": null}, "ground_state": {"method": "r²SCAN", "program": "our DFT code", "energy_above_hull_meV_per_atom": 14, "magnetic_order": "none"}, "notes_on_the_results": {"notes": ["The band edges are HSE06's, by our DFT code, 4.5 eV apart. Aligned by the mean electrostatic potential, HSE06's valence-band top lies 0.84 eV below r²SCAN's, and its conduction-band bottom 0.34 eV above r²SCAN's, whose gap is 3.29 eV with the supercell's settings. Unless it is said below, a deep level stays put while those edges move, so its depth changes by that edge's shift.", "The defect's levels aren't settled, since the perfect crystal itself gains by the distortion that the defect sets off.", "What follows is what came out all the same, and none of it is settled. Started from the distortion around one of the defect's states, the perfect supercell falls by 0.25 eV in PBEsol, and each state's energy may hold a gain of that kind. As the Fermi level rises through the gap, the defect's charge goes from +4 to +2, then +1, then 0, then −1, then −2, then −4. (+4/+2) lies 0.08 eV above the valence-band top and 4.39 eV below the conduction-band bottom. It takes more than one electron at once, but there the charge +3 lies 0.03 eV higher, so near that a negative U isn't shown. (+2/+1) lies 1.76 eV above the valence-band top and 2.72 eV below the conduction-band bottom. (+1/0) lies 2.20 eV above the valence-band top and 2.28 eV below the conduction-band bottom. (0/−1) lies 2.41 eV above the valence-band top and 2.06 eV below the conduction-band bottom. (−1/−2) lies 2.76 eV above the valence-band top and 1.71 eV below the conduction-band bottom. (−2/−4) lies 4.16 eV above the valence-band top and 0.31 eV below the conduction-band bottom. It takes more than one electron at once (negative U), and there the charge −3 lies 0.38 eV higher.", "At a charge of −4, one O atom nearby moves 1.0 Å, and then has 2 Ga at 1.82 Å, while one other O atom moves 0.7 Å. At a charge of −2, one O atom nearby moves 1.4 Å, and then has 1 O at 1.49 Å. At a charge of −1, with one unpaired electron and 93% of the atoms' spin on two O, one O atom nearby moves 1.6 Å, and then has 1 O at 1.32 Å. At a charge of 0, one O atom nearby moves 1.5 Å, into the empty site, and then has 2 O at 1.45 to 1.48 Å, while 2 other O atoms move 0.8 to 1.0 Å away from the site. At a charge of +1, with one unpaired electron and 86% of the atoms' spin on three O, one O atom nearby moves 1.7 Å, into the empty site, and then has 2 O at 1.34 to 1.43 Å.", "Formation energy, not settled: 6.18 eV with the Fermi level in mid-gap (2.05 eV at the valence-band top and 1.79 eV at the conduction-band bottom), under the conditions of growth that favour the defect most, with a chemical potential, counted from the element at 0 K, of −3.25 eV for Ge, in equilibrium with O₂ gas at 1000 K and 1 bar and solid GeO₂ from the Materials Project. Under the conditions that favour it least, it costs 3.25 eV more. These energies put the crystal 14 meV per atom above its competing phases of other formulas, which is within the functional's error, so it is taken as level with them, which narrows the chemical potentials' range or fixes them.", "At a charge of +1 the defect can capture an electron from the conduction-band bottom, which frees 2.28 eV. Its luminescence isn't settled, since its levels aren't, so these numbers are only for information. The atoms then move, by 6.8 amu^½ Å in mass-weighted distance, and give 1.13 eV to phonons, so the emission peaks at 1.14 eV. Of that relaxation, 0.40 eV is the correction for the cell's size, mostly for the ions' polarisation beyond it. The motion and its forces are only those within the cell. By the forces that set off that motion, the phonons' mean energy is 81 meV, and so the Huang–Rhys factor is 14. That makes the band 0.71 eV wide at half its height in the cold, and 0.75 eV at 300 K. The two states' parabolas cross 0.29 eV up, which is the classical barrier to capture without light. Any error in HSE06's gap passes into these energies.", "At a charge of 0, −1, −2 and −3 at least one starting structure didn't settle, or rearranged the whole cell, and is left out. At a charge of −2 or above, the vacancy's holes can bond the anions around it in many ways. So further starting structures brought those anions together, or moved one towards the empty site. The most promising new structures, if any, were also relaxed in r²SCAN, and count where it finds them clearly lower. A still lower one isn't ruled out. That near the valence-band top, and at so high a charge, (+4/+2) may not lie in the gap at all, given the error of the correction for the cell's size."]}, "run_times": {"this_property": ["Our DFT code, r²SCAN single point (32 atoms, 24 k-points): 14 s on 4 vCPUs (AMD EPYC).", "Our DFT code, HSE06 single point (32 atoms, 16 k-points): 78 s on 16 vCPUs (AMD EPYC).", "Our DFT code, r²SCAN single point with band energies (32 atoms, 54 k-points, bands at 4 k-points): 18 s on 4 vCPUs (AMD EPYC).", "Our DFT code, r²SCAN DFPT Γ-point phonons, permittivity and Born charges with their ground state (32 atoms, 24 k-points, further k-points of its own for the field's response): 1.9 min on 16 vCPUs (AMD EPYC).", "pydefect, finite-size charge corrections, 64 runs: 2 to 3 s each on 4 vCPUs, summing to 2.4 min.", "Its runs, timed or not, include those on the perfect crystal, and any on an element, but not those behind its hull of competing phases."]}}